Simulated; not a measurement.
{"formula": "Tl4Zn3F10", "space_group": "I4/mmm", "property": "elastic stiffness", "method": {"name": "r²SCAN, from the stresses under strains of about 1% with the atoms relaxed, at 0 K", "program": "dft", "known_error": "In our tests of r²SCAN on semiconductors and insulators without moments, the bulk modulus was typically 6% from the measured one (167 crystals), and the shear modulus 4%, mostly too high (57)."}, "notes": ["The constants are the independent ones, in Voigt's notation, with x along a and y in the plane of a and b.", "The values leave out spin–orbit coupling.", "The remaining notes are on the crystal's structure and ground state.", "Without spin–orbit coupling, the gap in r²SCAN of a halide of Tl or Pb is typically about 10% too narrow.", "With spin–orbit coupling a gap in r²SCAN is usually too narrow, so it needn't be nearer the real one than the gap without."], "values": {"bulk_modulus_GPa": null, "shear_modulus_GPa": null, "young_modulus_GPa": null, "poisson_ratio": null, "elastically_stable": false, "elastic_constants_GPa": {"C11": 102, "C12": 47.5, "C13": 41.9, "C33": 81.2, "C44": -2.1, "C66": 30.9}, "density_g_per_cm3": 7.76}, "structure": {"cell": {"a": 4.113, "c": 30.446}, "sites": [["Tl", "4e", 0, 0, 0.2967], ["Tl", "4e", 0, 0, 0.4322], ["Zn", "2a", 0, 0, 0], ["Zn", "4e", 0, 0, 0.1355], ["F", "4c", 0, 0.5, 0], ["F", "4e", 0, 0, 0.0677], ["F", "4e", 0, 0, 0.2008], ["F", "8g", 0, 0.5, 0.1359]], "relaxed_in": "r²SCAN", "starting_structure": "a calculated one from the Alexandria database"}, "ground_state": {"method": "r²SCAN", "program": "dft", "energy_above_hull_meV_per_atom": 0, "magnetic_order": "none"}, "notes_on_the_results": {"notes": ["The crystal is mechanically unstable, and has no moduli: the strain ε₄ lowers its energy."]}, "run_times": {"this_property": ["r²SCAN relaxation in a fixed cell for the elastic constants, 5 runs (17 atoms, 81 k-points): from 5 s (1 step) to 20 s (6 steps) on 16 vCPUs, summing to 51 s."]}}